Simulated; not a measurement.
{"formula": "Rb4Zn3F10", "space_group": "I4/mmm", "property": "Bader charges", "method": {"name": "r²SCAN, with Bader's analysis of the density", "program": "our DFT code", "known_error": "In our tests on over 100 crystals, our DFT code's and VASP's mean charges of an element differed by 0.01 e in the median, and by about 0.3 e at most, in perchlorates, where our DFT code's match a calculation with all the electrons."}, "notes": ["A Bader charge is not an oxidation state: in a salt it's usually smaller, and in an alloy it also counts how the atoms share the space.", "Our own script averages the atoms' charges, and gives any maximum of the density on a bond between two like atoms of a non-metal or metalloid to those atoms.", "The remaining notes are on the crystal's structure and ground state.", "The gap of a halide in r²SCAN is typically 25 to 35% too narrow, by our tests."], "structure": {"cell": {"a": 4.117, "c": 30.096}, "sites": [["Rb", "4e", 0, 0, 0.2974], ["Rb", "4e", 0, 0, 0.4321], ["Zn", "2a", 0, 0, 0], ["Zn", "4e", 0, 0, 0.1364], ["F", "4c", 0, 0.5, 0], ["F", "4e", 0, 0, 0.0681], ["F", "4e", 0, 0, 0.2032], ["F", "8g", 0, 0.5, 0.1361]], "relaxed_in": "r²SCAN", "starting_structure": "a calculated one from the Alexandria database"}, "values": {"mean_charges_e": {"Rb": 0.9, "Zn": 1.51, "F": -0.81}, "mean_basin_volumes_Å3": {"Rb": 23.0, "Zn": 8.5, "F": 13.7}}, "ground_state": {"method": "r²SCAN", "program": "our DFT code", "energy_above_hull_meV_per_atom": 0, "magnetic_order": "none"}, "run_times": {"this_property": ["Our DFT code, r²SCAN single point with Bader charges (17 atoms, 243 k-points): 25 s on 4 vCPUs (Intel Xeon)."]}}